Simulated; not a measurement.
{"reaction": "[Fe(C₂H₃N₃)₂(H₂O)₄]³⁺ ⇌ [Fe(C₂H₃N₃)₂(OH)(H₂O)₃]²⁺ + H⁺", "what": "Loss of a proton from Fe(III) with 2 × 1,2,4-triazole, at a net charge of +3", "ligand": {"name": "1,2,4-triazole", "as_a_neutral_molecule": "C₂H₃N₃", "SMILES_without_its_movable_protons,_and_with_its_donors_numbered": "c1[n:3]c[n-:1][n:2]1"}, "about": "An equilibrium in water at 25 °C and infinite dilution, of the sort that decides what wet etches, cleans and polishes dissolve and keep in solution. A complex here has one central atom, and is given in its lowest form found, with whatever number of bound waters that has. Ions and ligands are crossed to fill series, so many of these species would really precipitate, polymerise or react further, or form too slowly to be seen, and none of that is considered.", "series": ["Loss of a proton from M(III) with 2 × 1,2,4-triazole, at a net charge of +3", "Loss of a proton from Fe(III) with 2 × L, at a net charge of +3", "Loss of a proton from Fe(III) with n × 1,2,4-triazole, at a net charge of +3", "Loss of a proton from Fe(III) with 2 × 1,2,4-triazole, at a net charge of q"], "method": {"solvent": "There are two models of the water, both inside a continuum. The fuller one gives each solute 12 explicit outer waters, beyond any that are bound to its centre. The other has no outer waters. The continuum has no hydrogen bonds, and hydrates small or highly charged ions too weakly, so without outer waters a reaction that neutralises charge is often too favourable by many powers of ten.", "structures": "The learned potential OrbMol-v2, with a cheap continuum and corrections from DFT, searched the number of bound waters, the donors, the protons' places, the shape and the conformation. The lowest forms were then relaxed in B3LYP-D4 by PySCF, in C-PCM water with SMD's radii, with def2-SVP on H to F, def2-TZVP on heavier atoms (less the main groups' f functions), and diffuse functions on N, chalcogens and halogens. They were ranked by their free energy in ωB97M-V, the main method, less 8 kJ/mol for each bound water, which is our estimate of its gain from outer waters. The lowest was given outer waters, as were any close second and any likely form with one or two more bound waters, which may last only among outer ones. The lowest of those was then taken, by that method and the potential's vibrations, or by DFT's own where those were in doubt. It's used in every method. The model with no outer waters uses the form from which that cluster was begun, which needn't be its own lowest. Except under its clusters, a species is described below as it is with no outer waters.", "outer_waters": "The learned potential searched about 250 arrangements of the outer waters on that form, and B3LYP-D4 relaxed the whole of the likeliest cluster in which the solute keeps its protons and ligands. Its vibrations are from one-sided differences of DFT's forces, less the potential's estimate of their anharmonic error. A solute X has the chemical potential of X(H₂O)₁₂, less that of (H₂O)₁₂ at a twelfth of the liquid's concentration. One minimum so stands for the liquid's many arrangements. Bound waters may come off as it relaxes, which leaves more than 12 outer ones, and those further ones are subtracted at water's own chemical potential. The solute's conformation isn't searched again among the waters, so it may keep an inner hydrogen bond that they would really open. A free ligand, or an ion with only water's ligands, usually has the mean of two or three independent searches. Any CCSD(T) value with outer waters is ωB97M-V's, plus what CCSD(T) changes in the reaction without them, in which each proton is for this counted as H₃O⁺ less H₂O. There is none if a species has another form among the waters.", "free_energies": "All methods share the terms for nuclear motion: a rigid rotor with B3LYP-D4's unscaled harmonic vibrations, from differences of its forces, with Grimme's free-rotor entropy for modes under about 100 cm⁻¹. Small imaginary wavenumbers, which waters' nearly free turns often give, count as real. The terms include the spin's multiplicity and the symmetry number, which for a complex and its clusters is that of its donors on the nearest ideal polyhedron, halved if it's chiral and its ligand isn't. A linear complex has the whole molecule's, if that is larger. Other forms, conformers and orbital degeneracy aren't counted. Solutes are at 1 mol/L, and water is the pure liquid.", "stand_ins": "So it searched again, with a closed-shell element standing in for the centre, for the forms of [Fe(C₂H₃N₃)₂(H₂O)₄]³⁺, and for the forms of [Fe(C₂H₃N₃)₂(OH)(H₂O)₃]²⁺. DFT relaxed both results with the real element, and the second was taken if it was clearly lower or a new form.", "energies": "Final energies are single points by PySCF, in the def2-TZVPD basis with density fitting, in SMD's continuum of water at 25 °C, with SMD18's radii for Br and I and at least 2 Å for each metal. Elements past Kr have def2's scalar-relativistic core potentials, and there is no other relativity, no spin–orbit coupling and no counterpoise correction. The second continuum is C-PCM, with 1.2 times the van der Waals radii (1.32 Å for H, and at least 2.4 Å for metals) and no surface tensions. The values in a vacuum are on the same structures. There most ions with two or more negative charges don't bind their last electrons, which only the basis holds in. Open shells are unrestricted. Several fillings of the centre's open shell were tried where its levels lie close.", "water": "With outer waters, a water molecule's chemical potential is the step from (H₂O)₁₂ to (H₂O)₁₃, by the means of about 16 searches of each. Without them, it's that of one molecule in the continuum, at 55.34 mol/L.", "protons": "With outer waters, the proton's chemical potential is calculated, as the step from (H₂O)₁₂ to H⁺(H₂O)₁₂. Without them it isn't calculated: its hydration free energy is −1112.5 kJ/mol, which Tissandier and colleagues derived from measurements (as given by Kelly, Cramer and Truhlar, J. Phys. Chem. B 111, 408).", "properties": "Charges, spins and Wiberg's bond orders are of ωB97M-V's orbitals in SMD, in intrinsic atomic orbitals that are built on the free atoms' Hartree–Fock orbitals. The frontier levels are that calculation's too, where the lowest empty one is often a diffuse state, and the dipole is about the centre of mass.", "tests": "Of 464 species that were searched again with twice the starts, 13 came out over 14 kJ/mol lower with outer waters, which is 2.5 powers of ten in a constant, and 13 as much higher. The largest fall was 25 kJ/mol. Of 925 searches of outer waters on ions that had several, 1 ended over 25 kJ/mol above their middle one, or the lower of two. Such a stray is left out, but wouldn't be noticed in a complex with a ligand, which nearly always has only one. In 189 reactions with no outer waters, ωB97M-V/def2-QZVPPD was 2.9 kJ/mol from the main method on average (4.2% of their free energies' mean size). In 189 reactions with no outer waters, ωB97M-V by Psi4 was 0.9 kJ/mol from the main method on average (1.3% of their free energies' mean size).", "runs": "The runs below include those on rival forms, whose warnings needn't apply to the forms that are used."}, "results": [{"model": "with 12 outer waters", "equation": "[Fe(C₂H₃N₃)₂(H₂O)₄]³⁺ ⇌ [Fe(C₂H₃N₃)₂(OH)(H₂O)₃]²⁺ + H⁺", "known_error": "Against 183 pKa values of complexes and oxoacids that were measured, or follow from measured constants, ωB97M-V's values with 12 outer waters were 1.6 powers of ten off on average (26% of their mean size), with a mean error of −0.3. The other methods' average misses were: PBE0-D3(BJ) 2.2, r²SCAN-D4 2.6, CCSD(T) 2.1 (on 81). Between like-charged cases that differ only in the ion or the ligand, the 1548 changes were off by 55% of their measured mean size, and 90% of the 1221 of a power of ten or more had the right sign. Within one oxidation state, the 563 changes were off by 80% of their measured mean size, and 85% of the 362 of a power of ten or more had the right sign. The check of ωB97M-V, whose marks were 2 powers of ten, 50% and 85%, was missed. For the 15 with this case's charges, the mean error was −0.6, with a standard deviation of 1.4. For the 3 with this ion, the mean error was +0.8. Too few have this ligand to give an error for those.", "scatter": "Independent searches of one solute's outer waters scatter by about 6 kJ/mol, which here is a standard deviation of about 1.4 in the value.", "pKa": {"ωB97M-V": -1.5, "PBE0-D3(BJ)": -1.4, "r²SCAN-D4": -2.6}, "agreement": "The 3 methods agree in sign, and span 1.2, or 80% of ωB97M-V's value. They share the structures and the model of the water, whose errors aren't in that spread."}, {"model": "with no outer waters", "equation": "[Fe(C₂H₃N₃)₂(H₂O)₄]³⁺ ⇌ [Fe(C₂H₃N₃)₂(OH)(H₂O)₃]²⁺ + H⁺", "known_error": "Against 184 pKa values of complexes and oxoacids that were measured, or follow from measured constants, ωB97M-V's values with no outer waters were 3.7 powers of ten off on average (61% of their mean size), with a mean error of −1.6. The other methods' average misses were: PBE0-D3(BJ) 3.7, r²SCAN-D4 3.6, LC-ωPBE-D3(BJ) 3.8, CCSD(T) 4.3 (on 98). Between like-charged cases that differ only in the ion or the ligand, the 1583 changes were off by 91% of their measured mean size, and 87% of the 1256 of a power of ten or more had the right sign. Within one oxidation state, the 564 changes were off by 118% of their measured mean size, and 85% of the 363 of a power of ten or more had the right sign. The check of ωB97M-V, whose marks were 2 powers of ten, 50% and 85%, was missed. For the 15 with this case's charges, the mean error was −6.8, with a standard deviation of 3.8. For the 3 with this ion, the mean error was −2.3. Too few have this ligand to give an error for those.", "pKa": {"ωB97M-V": -8.7, "PBE0-D3(BJ)": -5.7, "r²SCAN-D4": -7.9, "LC-ωPBE-D3(BJ)": -6.1}, "agreement": "The 4 methods agree in sign, and span 3.0, or 34% of ωB97M-V's value. They share the structures and the model of the water, whose errors aren't in that spread.", "in_another_continuum": {"ωB97M-V in C-PCM": -13.3}}], "free_energy's_parts_kJ_per_mol": {"ωB97M-V energy in a vacuum": 328.4, "ωB97M-V SMD solvation": 798.8, "the protons' cited hydration": -1112.5, "B3LYP-D4 nuclear motion, with spin and symmetry": -64.4, "total with no outer waters": -49.7, "ωB97M-V change to the model with outer waters": 41.4, "total with 12 outer waters": -8.3}, "species": [{"species": "[Fe(C₂H₃N₃)₂(H₂O)₄]³⁺", "spin": "sextet", "spins_tried": ["sextet"], "ωB97M-V_⟨S²⟩": 8.754, "coordination_number": 6, "shape": "octahedral", "opposite_each_other": ["H₂O and H₂O", "H₂O and H₂O", "ring N (like atom 1) of C₂H₃N₃ and ring N (like atom 1) of C₂H₃N₃"], "bonds_to_the_centre": [{"donor": "ring N (like atom 1) of C₂H₃N₃", "B3LYP-D4_lengths_Å": [2.089, 2.09], "ωB97M-V_bond_orders": [0.28, 0.28]}, {"donor": "H₂O", "B3LYP-D4_lengths_Å": [2.045, 2.048, 2.061, 2.062], "ωB97M-V_bond_orders": [0.25, 0.25, 0.26, 0.26]}], "ωB97M-V_charges_e": {"Fe": 1.97, "C₂H₃N₃, on average": 0.26, "H₂O, on average": 0.13}, "ωB97M-V_spin_on_the_centre": 4.39, "the_ligands'_movable_protons_are_on": {"ring N (like atom 3)": 2}, "most_positive_proton": {"on": "O", "ωB97M-V_charge_e": 0.458, "B3LYP-D4_bond_length_Å": 0.974}, "ωB97M-V_levels_eV": {"highest filled": -11.028, "lowest empty": -2.487}, "ωB97M-V_dipole_D": 5.25, "ωB97M-V_SMD_solvation_energy_kJ_per_mol": -1592.2, "B3LYP-D4_zero_point_energy_kJ_per_mol": 588.1, "symmetry_number": 8, "searched": {"relaxations by the learned potential": 1056, "constitutions ranked by DFT": 110, "forms that DFT began to relax": 20}, "other_forms": [{"form": "[Fe(C₂H₃N₃)(C₂H₄N₃)(OH)(H₂O)₃]³⁺", "spin": "sextet", "shape": "octahedral", "donors": {"ring N (like atom 1) of C₂H₄N₃": 1, "ring N (like atom 1) of C₂H₃N₃": 1, "OH": 1, "H₂O": 3}, "the_ligands'_movable_protons_are_on": {"ring N (like atom 3)": 2, "ring N (like atom 1)": 1}, "free_energy_above_it_with_no_outer_waters_kJ_per_mol": {"ωB97M-V": -6.2, "PBE0-D3(BJ)": -4.1, "r²SCAN-D4": -10.5, "LC-ωPBE-D3(BJ)": -11.7}}], "B3LYP-D4_harmonic_wavenumbers_cm⁻¹": "41 44 48 58 100 115 120 131 136 149 157 174 183 196 198 220 236 242 285 303 319 327 333 368 397 423 436 600 628 632 633 647 671 698 699 709 714 828 849 893 893 918 918 979 980 992 994 1073 1075 1118 1120 1160 1162 1229 1230 1345 1346 1439 1440 1529 1531 1554 1561 1573 1579 1581 1582 3288 3289 3296 3297 3331 3339 3562 3563 3709 3713 3756 3758 3789 3791", "B3LYP-D4_atoms_Å": "Fe 0.000 0.000 0.000; C 1.690 2.450 -0.952; N 1.540 3.781 -1.077; C 0.279 4.077 -0.651; N -0.326 2.978 -0.276; N 0.563 1.957 -0.468; H 2.585 1.886 -1.205; H -0.141 5.080 -0.633; C -1.029 -3.240 2.360; N -1.590 -3.720 1.213; C -1.378 -2.794 0.260; N -0.713 -1.791 0.808; N -0.493 -2.069 2.129; H -1.035 -3.768 3.312; H -1.698 -2.867 -0.777; O -0.718 -0.501 -1.851; O 0.793 0.232 1.888; O 1.805 -0.719 -0.637; O -1.811 0.897 0.409; H 2.238 4.440 -1.427; H -2.078 -4.610 1.096; H -1.582 -0.142 -2.120; H -0.131 -0.458 -2.627; H 0.460 -0.515 2.452; H 0.624 1.066 2.361; H 1.832 -1.428 -1.304; H 2.484 -0.922 0.031; H -1.691 1.878 0.321; H -2.234 0.720 1.268", "forms_compared_with_outer_waters": {"about": "Each is from its own search, and as DFT left it. Their free energies are by ωB97M-V and the learned potential's vibrations, and are unsure by about 10 kJ/mol. ", "forms": [{"form": "[Fe(C₂H₃N₃)₂(H₂O)₄]³⁺", "spin": "sextet", "shape": "octahedral", "donors": {"ring N (like atom 1) of C₂H₃N₃": 2, "H₂O": 4}, "the_ligands'_movable_protons_are_on": {"ring N (like atom 3)": 2}, "free_energy_kJ_per_mol": 0}, {"form": "[Fe(C₂H₃N₃)(C₂H₄N₃)(OH)(H₂O)₃]³⁺", "spin": "sextet", "shape": "octahedral", "donors": {"ring N (like atom 1) of C₂H₄N₃": 1, "ring N (like atom 1) of C₂H₃N₃": 1, "OH": 1, "H₂O": 3}, "the_ligands'_movable_protons_are_on": {"ring N (like atom 3)": 2, "ring N (like atom 1)": 1}, "free_energy_kJ_per_mol": 20}]}, "its_clusters_with_outer_waters": [{"hydrogen_bonds_given_to_the_outer_waters": 9, "hydrogen_bonds_taken_from_them": 4, "ωB97M-V_charge_on_them_e": 0.71, "B3LYP-D4_bonds_to_the_centre_Å": {"ring N (like atom 1) of C₂H₃N₃": [2.114, 2.128], "H₂O": [1.985, 2.038, 2.06, 2.082]}, "ωB97M-V_chemical_potential_less_that_with_no_outer_waters_kJ_per_mol": -60.2}], "the_first_cluster's_B3LYP-D4_atoms_Å": "Fe 0.000 0.000 0.000; C 1.960 2.396 0.312; N 2.084 3.695 -0.015; C 0.918 4.040 -0.624; N 0.112 3.007 -0.674; N 0.773 1.967 -0.079; H 2.719 1.801 0.813; H 0.699 5.035 -1.008; C -0.820 -3.791 1.579; N -1.617 -3.916 0.485; C -1.496 -2.762 -0.202; N -0.656 -1.975 0.444; N -0.228 -2.620 1.572; H -0.700 -4.560 2.340; H -2.017 -2.527 -1.128; O -0.408 -0.057 -1.942; O 0.496 -0.061 1.999; O 1.839 -0.807 -0.550; O -1.909 0.620 0.356; H 2.912 4.313 0.168; H -2.212 -4.739 0.225; H -1.254 0.202 -2.418; H 0.162 -0.631 -2.528; H 0.429 -0.997 2.299; H 1.322 0.341 2.440; H 1.785 -1.270 -1.424; H 2.210 -1.481 0.114; H -2.280 1.366 -0.193; H -2.078 0.821 1.321; O 1.244 -1.785 -3.013; H 1.759 -1.639 -3.820; H 0.608 -2.532 -3.200; O 4.552 -0.504 2.014; H 5.441 -0.615 2.383; H 4.669 -0.160 1.091; O -0.666 -3.602 -3.457; H -0.700 -4.285 -2.770; H -1.502 -3.087 -3.345; O 2.560 0.832 3.264; H 3.361 0.423 2.848; H 2.694 1.791 3.208; O 4.495 0.280 -0.600; H 3.548 0.054 -0.707; H 4.544 1.236 -0.755; O 2.816 -2.476 1.185; H 3.451 -1.889 1.659; H 2.069 -2.625 1.789; O -2.545 2.616 -1.270; H -1.601 2.916 -1.149; H -3.115 3.353 -1.003; O 4.219 5.367 0.443; H 5.028 5.128 -0.038; H 4.493 5.419 1.373; O -2.623 0.664 -3.140; H -2.771 1.456 -2.566; H -2.469 1.007 -4.034; O -2.007 0.938 2.982; H -1.058 0.703 2.985; H -2.045 1.848 3.316; O -3.168 -6.105 -0.155; H -2.943 -6.518 -1.005; H -4.115 -5.903 -0.225; O -2.989 -2.146 -3.077; H -2.957 -1.167 -3.116; H -3.735 -2.402 -3.640"}, {"species": "[Fe(C₂H₃N₃)₂(OH)(H₂O)₃]²⁺", "spin": "sextet", "spins_tried": ["sextet"], "ωB97M-V_⟨S²⟩": 8.757, "coordination_number": 6, "shape": "octahedral", "opposite_each_other": ["H₂O and OH", "H₂O and ring N (like atom 1) of C₂H₃N₃", "H₂O and ring N (like atom 3) of C₂H₃N₃"], "bonds_to_the_centre": [{"donor": "ring N (like atom 3) of C₂H₃N₃", "B3LYP-D4_lengths_Å": [2.106], "ωB97M-V_bond_orders": [0.27]}, {"donor": "ring N (like atom 1) of C₂H₃N₃", "B3LYP-D4_lengths_Å": [2.11], "ωB97M-V_bond_orders": [0.26]}, {"donor": "OH", "B3LYP-D4_lengths_Å": [1.837], "ωB97M-V_bond_orders": [0.68]}, {"donor": "H₂O", "B3LYP-D4_lengths_Å": [2.128, 2.136, 2.171], "ωB97M-V_bond_orders": [0.2, 0.19, 0.16]}], "ωB97M-V_charges_e": {"Fe": 1.88, "C₂H₃N₃, on average": 0.2, "OH": -0.56, "H₂O, on average": 0.1}, "ωB97M-V_spin_on_the_centre": 4.29, "the_ligands'_movable_protons_are_on": {"ring N (like atom 1)": 1, "ring N (like atom 3)": 1}, "most_positive_proton": {"on": "O", "ωB97M-V_charge_e": 0.443, "B3LYP-D4_bond_length_Å": 0.972}, "ωB97M-V_levels_eV": {"highest filled": -10.736, "lowest empty": -1.469}, "ωB97M-V_dipole_D": 7.56, "ωB97M-V_SMD_solvation_energy_kJ_per_mol": -793.4, "B3LYP-D4_zero_point_energy_kJ_per_mol": 553.5, "symmetry_number": 0.5, "searched": {"relaxations by the learned potential": 528, "constitutions ranked by DFT": 64, "forms that DFT began to relax": 18}, "other_forms": [{"form": "[Fe(C₂H₃N₃)₂(OH)(H₂O)₃]²⁺", "spin": "sextet", "shape": "octahedral", "donors": {"ring N (like atom 1) of C₂H₃N₃": 2, "H₂O": 3, "OH": 1}, "the_ligands'_movable_protons_are_on": {"ring N (like atom 3)": 2}, "free_energy_above_it_with_no_outer_waters_kJ_per_mol": {"ωB97M-V": 5.6, "PBE0-D3(BJ)": 3.6, "r²SCAN-D4": 3.0, "LC-ωPBE-D3(BJ)": 4.8}}], "B3LYP-D4_harmonic_wavenumbers_cm⁻¹": "9i 25 33 49 70 88 101 110 133 146 153 170 178 184 195 208 219 230 236 237 282 311 332 353 400 433 503 557 622 624 630 648 668 681 698 705 705 788 887 909 911 916 980 984 992 1018 1074 1075 1120 1158 1163 1188 1229 1288 1329 1346 1429 1440 1521 1537 1559 1572 1576 1586 1587 3285 3287 3296 3301 3457 3570 3577 3732 3737 3788 3797 3808 3816", "B3LYP-D4_atoms_Å": "Fe 0.000 0.000 0.000; C -2.867 1.165 -0.370; N -1.827 0.476 -0.933; C -2.251 0.172 -2.162; N -3.481 0.662 -2.307; N -3.891 1.294 -1.185; H -2.846 1.562 0.643; H -1.705 -0.380 -2.923; C -1.389 -1.977 1.985; N -1.742 -3.276 2.052; C -1.326 -3.852 0.889; N -0.743 -2.953 0.136; N -0.784 -1.775 0.831; H -1.576 -1.232 2.755; H -1.467 -4.903 0.644; O -0.240 0.999 1.523; O 0.361 -1.309 -1.694; O 1.989 -0.543 0.529; O 0.898 1.493 -1.234; H -4.082 0.604 -3.131; H -2.225 -3.736 2.826; H -0.025 1.945 1.544; H 0.116 -2.215 -1.391; H 1.267 -1.360 -2.036; H 2.626 -0.742 -0.178; H 2.437 0.069 1.137; H 1.781 1.786 -0.949; H 0.378 2.305 -1.364", "forms_compared_with_outer_waters": {"about": "Each is from its own search, and as DFT left it. Their free energies are by ωB97M-V and the learned potential's vibrations, and are unsure by about 10 kJ/mol. ", "forms": [{"form": "[Fe(C₂H₃N₃)₂(OH)(H₂O)₃]²⁺", "spin": "sextet", "shape": "octahedral", "donors": {"ring N (like atom 3) of C₂H₃N₃": 1, "ring N (like atom 1) of C₂H₃N₃": 1, "OH": 1, "H₂O": 3}, "the_ligands'_movable_protons_are_on": {"ring N (like atom 1)": 1, "ring N (like atom 3)": 1}, "free_energy_kJ_per_mol": 0}, {"form": "[Fe(C₂H₃N₃)₂(OH)(H₂O)₃]²⁺", "spin": "sextet", "shape": "octahedral", "donors": {"ring N (like atom 1) of C₂H₃N₃": 2, "H₂O": 3, "OH": 1}, "the_ligands'_movable_protons_are_on": {"ring N (like atom 3)": 2}, "free_energy_kJ_per_mol": 2}]}, "its_clusters_with_outer_waters": [{"hydrogen_bonds_given_to_the_outer_waters": 8, "hydrogen_bonds_taken_from_them": 2, "ωB97M-V_charge_on_them_e": 0.54, "B3LYP-D4_bonds_to_the_centre_Å": {"ring N (like atom 3) of C₂H₃N₃": [2.13], "ring N (like atom 1) of C₂H₃N₃": [2.15], "OH": [1.855], "H₂O": [2.059, 2.09, 2.212]}, "ωB97M-V_chemical_potential_less_that_with_no_outer_waters_kJ_per_mol": -25.8}], "the_first_cluster's_B3LYP-D4_atoms_Å": "Fe 0.000 0.000 0.000; C -2.704 1.225 -0.983; N -1.765 0.251 -1.167; C -2.191 -0.423 -2.238; N -3.327 0.128 -2.662; N -3.669 1.177 -1.879; H -2.658 1.960 -0.183; H -1.710 -1.277 -2.705; C -1.439 -2.112 1.888; N -1.878 -3.386 1.851; C -1.514 -3.873 0.636; N -0.879 -2.949 -0.047; N -0.831 -1.837 0.748; H -1.559 -1.431 2.728; H -1.724 -4.884 0.294; O -0.533 1.039 1.441; O 0.639 -1.399 -1.589; O 1.891 -0.389 0.799; O 0.733 1.574 -1.107; H -3.918 -0.157 -3.475; H -2.393 -3.896 2.617; H -0.651 0.708 2.361; H 0.141 -2.227 -1.378; H 1.604 -1.631 -1.483; H 2.518 -0.851 0.184; H 2.373 0.408 1.150; H 1.699 1.808 -1.134; H 0.347 1.789 -2.002; O 3.241 -1.642 -1.142; H 3.789 -2.463 -1.155; H 3.560 -1.040 -1.862; O 3.696 0.221 -3.065; H 3.600 0.971 -2.440; H 2.816 0.123 -3.490; O -0.872 0.267 4.092; H -1.140 1.042 4.610; H -0.037 -0.019 4.496; O 3.345 2.219 -1.126; H 3.470 2.143 -0.148; H 3.511 3.148 -1.344; O 3.145 1.863 1.558; H 3.778 1.912 2.290; H 2.385 2.466 1.788; O 0.891 3.262 1.965; H 0.761 3.916 1.262; H 0.307 2.493 1.719; O -3.240 -4.704 3.814; H -3.962 -4.130 4.173; H -2.692 -4.934 4.580; O -0.176 2.090 -3.559; H -1.140 2.033 -3.636; H 0.170 1.238 -3.920; O -4.955 -0.565 -4.804; H -5.214 -1.501 -4.823; H -4.552 -0.405 -5.673; O 4.768 -3.923 -1.171; H 5.192 -4.105 -0.317; H 4.254 -4.724 -1.363; O -5.249 -3.084 4.765; H -5.139 -2.162 4.482; H -6.123 -3.337 4.428; O 1.068 -0.265 -4.070; H 0.789 -0.777 -3.277; H 0.953 -0.858 -4.828"}], "run_times": ["a search by a learned potential (OrbMol-v2, with a cheap continuum), with single points by B3LYP-D4 in C-PCM water in PySCF (32 atoms): 1,149 s on 16 vCPUs (AMD EPYC).", "relaxation of the likeliest forms by B3LYP-D4 in C-PCM water, in PySCF, 6 runs (28 to 32 atoms): 453 to 2,370 s each on 16 vCPUs (AMD EPYC, Intel Xeon).", "a search by a learned potential (OrbMol-v2, with a cheap continuum), with single points and forces by B3LYP-D4 in C-PCM water in PySCF, 3 runs (31 to 32 atoms): 1,859 to 2,187 s each on 16 vCPUs (AMD EPYC).", "a search by a learned potential (OrbMol-v2, with a cheap continuum and a closed-shell stand-in for the centre), with single points and forces by B3LYP-D4 in C-PCM water in PySCF, 2 runs (28 to 29 atoms): 1,238 to 1,463 s each on 16 vCPUs (AMD EPYC).", "a search by a learned potential (OrbMol-v2, with a cheap continuum), with single points by B3LYP-D4 in C-PCM water in PySCF (3 atoms): 18 s on 8 vCPUs (AMD EPYC).", "relaxation of the likeliest forms by B3LYP-D4 in C-PCM water, in PySCF (3 atoms): 17 s on 4 vCPUs (AMD EPYC).", "vibrations by B3LYP-D4 in C-PCM water, in PySCF (3 atoms): 5 s on 4 vCPUs (AMD EPYC).", "def2-TZVPD single points in PySCF, in four functionals in SMD water, and in ωB97M-V also in C-PCM and a vacuum (3 atoms): 11 s on 4 vCPUs (AMD EPYC).", "def2-TZVPD single points in PySCF, in four functionals in SMD water, and in ωB97M-V also in C-PCM and a vacuum, 14 runs (25 to 32 atoms): 1,186 to 1,996 s each on 8 vCPUs (AMD EPYC, Intel Xeon).", "vibrations by B3LYP-D4 in C-PCM water, in PySCF, 5 runs (28 to 29 atoms): 943 to 1,328 s each on 32 vCPUs (AMD EPYC, Intel Xeon).", "a search of outer waters by a learned potential (OrbMol-v2, with a cheap continuum), 4 runs (64 to 65 atoms): 970 to 1,534 s each on 32 vCPUs (AMD EPYC, Intel Xeon).", "relaxation with outer waters by B3LYP-D4 in C-PCM water, in PySCF, 4 runs (64 to 65 atoms): 1,519 to 2,432 s each on 32 vCPUs (AMD EPYC, Intel Xeon).", "def2-TZVPD single points in PySCF, in three functionals in SMD water, 4 runs (64 to 65 atoms): 1,707 to 2,117 s each on 32 vCPUs (AMD EPYC).", "vibrations with outer waters by B3LYP-D4 in C-PCM water, in PySCF, 12 runs (64 to 65 atoms): 2,608 to 4,439 s each on 32 vCPUs (AMD EPYC)."]}